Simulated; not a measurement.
{"formula": "Ba2Hf3O8", "space_group": "C2/m", "property": "band gap under pressure", "method": {"name": "r²SCAN, from cells of slightly less and more volume with the shape and atoms relaxed, at 0 K", "program": "dft", "known_error": "In our tests of r²SCAN on nine mostly stiff crystals without moments, the gap's dE/d ln V was on average 1.0 eV from the measured one and its dE/dP 7 meV per GPa, though a soft crystal's error per GPa can be many times that."}, "notes": ["The slopes leave out spin–orbit coupling, which can change them.", "The remaining notes are on the crystal's structure and ground state.", "The gap in r²SCAN is typically 20 to 30% too narrow, by our tests."], "caution": "Some of these results are doubtful; see the notes after them.", "structure": {"cell": {"a": 12.556, "b": 6.561, "c": 5.521, "beta": 110.33}, "sites": [["Ba", "4i", 0.2811, 0, 0.8343], ["Hf", "2a", 0, 0, 0], ["Hf", "4h", 0, 0.2616, 0.5], ["O", "4i", 0.0907, 0, 0.402], ["O", "4i", 0.3995, 0, 0.5268], ["O", "8j", 0.0947, 0.2153, 0.8855]], "relaxed_in": "r²SCAN", "starting_structure": "a calculated one from the Alexandria database"}, "values": {"gap_slope_with_pressure_meV_per_GPa": null, "gap_slope_with_log_volume_eV": null, "least_direct_gap_slope_with_log_volume_eV": null, "hydrostatic_bulk_modulus_GPa": 109}, "ground_state": {"method": "r²SCAN", "program": "dft", "energy_above_hull_meV_per_atom": 104, "band_gap_eV": 4.68, "band_gap_with_spin_orbit_eV": 4.68, "magnetic_order": "none"}, "notes_on_the_results": {"notes": ["With 2% less and more volume (steps of 0.02 in ln V), and the shape and atoms relaxed, the pressure changes by +2.27 and −2.09 GPa, which is a bulk modulus of 109 GPa. Each 1% of volume changes a by 0.52%, b by 0.27% and c by 0.22%, and the angles too.", "The r²SCAN gap changes by +54 meV when squeezed and by −67 meV when stretched. Those make no single slope. The squeezed side alone gives a dE/d ln V of −2.69 eV and the stretched side −3.33, and neither counts as a result.", "The least direct gap changes by +50 meV when squeezed and by −63 meV when stretched. Those make no single slope. The squeezed side alone gives a dE/d ln V of −2.51 eV and the stretched side −3.14, and neither counts as a result."]}, "run_times": {"this_property": ["r²SCAN relaxation in a fixed cell, 7 runs (13 atoms, 192 k-points): from 15 s (3 steps) to 26 s (5 steps) on 16 vCPUs (AMD EPYC), summing to 2.4 min.", "r²SCAN single point with band energies, 3 runs (13 atoms, 48 k-points, bands at 61 k-points): 19 to 29 s each on 4 vCPUs (AMD EPYC), summing to 76 s.", "Together these used 43 vCPU-minutes."]}}